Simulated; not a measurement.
{"formula": "C2H8Ag2ClN5O3S2", "space_group": "P-1", "property": "Bader charges", "method": {"name": "r²SCAN+rVV10, with Bader's analysis of the density", "program": "our DFT code", "known_error": "In our tests on over 100 crystals, our DFT code's and VASP's mean charges of an element differed by 0.01 e in the median, and by about 0.3 e at most, in perchlorates, where our DFT code's match a calculation with all the electrons."}, "notes": ["Sites are numbered by element in the order of the structure's list, and are given only where an element's atoms differ by 0.05 e or more.", "A Bader charge is not an oxidation state: in a salt it's usually smaller, and in an alloy it also counts how the atoms share the space.", "Our own script averages the atoms' charges, and gives any maximum of the density on a bond between two like atoms of a non-metal or metalloid to those atoms.", "The remaining notes are on the crystal's structure and ground state.", "r²SCAN+rVV10 puts Cu's and Ag's filled d levels too high, so such a compound's gap is typically 0.6 to 1.1 eV too narrow, and can close."], "values": {"mean_charges_e": {"Ag": 0.46, "C": 1.12, "O": -0.59, "N": -0.88, "H": 0.5, "S": -0.16, "Cl": -0.66}, "charges_of_unlike_sites_e": {"N1": 0.9, "N2": -1.31, "N3": -1.31, "N4": -1.32, "N5": -1.33}, "mean_basin_volumes_Å3": {"Ag": 21.7, "C": 6.2, "O": 15.5, "N": 13.5, "H": 2.8, "S": 24.4, "Cl": 28.4}}, "structure": {"cell": {"a": 6.396, "b": 7.456, "c": 11.606, "alpha": 86.06, "beta": 84.53, "gamma": 78.13}, "sites": [["Ag", "2i", 0.0173, 0.1255, 0.3415], ["Ag", "2i", 0.4455, 0.8456, 0.432], ["C", "2i", 0.467, 0.5799, 0.6902], ["C", "2i", 0.4803, 0.0503, 0.1586], ["O", "2i", 0.0092, 0.6089, 0.1407], ["O", "2i", 0.0261, 0.7847, 0.9836], ["O", "2i", 0.3117, 0.602, 0.0383], ["N", "2i", 0.1138, 0.6652, 0.0547], ["N", "2i", 0.3121, 0.9899, 0.8278], ["N", "2i", 0.3238, 0.4284, 0.332], ["N", "2i", 0.3927, 0.5256, 0.7937], ["N", "2i", 0.4048, 0.1806, 0.0818], ["H", "2i", 0.2077, 0.9278, 0.8802], ["H", "2i", 0.2366, 0.5186, 0.8101], ["H", "2i", 0.2189, 0.4897, 0.2736], ["H", "2i", 0.2489, 0.2027, 0.0637], ["H", "2i", 0.2538, 0.0885, 0.7681], ["H", "2i", 0.2648, 0.393, 0.4126], ["H", "2i", 0.4964, 0.4757, 0.8551], ["H", "2i", 0.506, 0.2547, 0.0366], ["S", "2i", 0.2902, 0.6524, 0.5842], ["S", "2i", 0.3078, 0.9243, 0.2373], ["Cl", "2i", 0.1507, 0.183, 0.5691]], "relaxed_in": "r²SCAN+rVV10", "starting_structure": "a measured one from the Crystallography Open Database"}, "ground_state": {"method": "r²SCAN+rVV10", "program": "our DFT code", "energy_above_hull_meV_per_atom": 242, "magnetic_order": "none"}, "run_times": {"this_property": ["Our DFT code, r²SCAN+rVV10 single point with Bader charges (46 atoms, 80 k-points): 35 s on 16 vCPUs (AMD EPYC)."]}}